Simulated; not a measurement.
{"formula": "La2TiIr3Ge4", "space_group": "P-4m2", "property": "Bader charges", "method": {"name": "r²SCAN, with Bader's analysis of the density", "program": "our DFT code", "known_error": "In our tests on over 100 crystals, our DFT code's and VASP's mean charges of an element differed by 0.01 e in the median, and by about 0.3 e at most, in perchlorates, where our DFT code's match a calculation with all the electrons."}, "notes": ["Sites are numbered by element in the order of the structure's list, and are given only where an element's atoms differ by 0.05 e or more.", "A Bader charge is not an oxidation state: in a salt it's usually smaller, and in an alloy it also counts how the atoms share the space.", "Our own script averages the atoms' charges, and gives any maximum of the density on a bond between two like atoms of a non-metal or metalloid to those atoms.", "Electrons between the atoms, as in an electride, count as an atom's unless the density has a maximum there.", "The values leave out spin–orbit coupling."], "structure": {"cell": {"a": 4.254, "c": 10.615}, "sites": [["La", "2g", 0, 0.5, 0.2588], ["Ti", "1a", 0, 0, 0], ["Ir", "1b", 0.5, 0.5, 0], ["Ir", "2g", 0, 0.5, 0.6215], ["Ge", "1c", 0.5, 0.5, 0.5], ["Ge", "1d", 0, 0, 0.5], ["Ge", "2g", 0, 0.5, 0.8588]], "relaxed_in": "r²SCAN", "starting_structure": "a calculated one from the Alexandria database"}, "values": {"mean_charges_e": {"La": 1.6, "Ti": 1.31, "Ir": -1.33, "Ge": -0.13}, "charges_of_unlike_sites_e": {"Ir1": -1.36, "Ir2": -1.31, "Ge1": 0.33, "Ge2": 0.34, "Ge3": -0.6}, "mean_basin_volumes_Å3": {"La": 20.7, "Ti": 11.7, "Ir": 23.6, "Ge": 17.0}}, "ground_state": {"method": "r²SCAN", "program": "our DFT code", "energy_above_hull_meV_per_atom": 74, "magnetic_order": "none"}, "run_times": {"this_property": ["Our DFT code, r²SCAN single point with Bader charges (10 atoms, 432 k-points): 44 s on 4 vCPUs (AMD EPYC)."]}}